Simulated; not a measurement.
{"formula": "NaAgZnF4", "space_group": "Imma", "property": "point defect", "of": {"defect": "Ag on Na's site"}, "method": {"name": "r²SCAN supercell at one k-point, searched from several starting structures in PBEsol, corrected for its size, and set against HSE06's band edges", "program": "VASP 6.6.1, with our DFT code for the band edges and the permittivity, and pydefect 0.10.1 for the correction"}, "notes": ["Charges from +2 to −4 were calculated, in a supercell of 84 atoms whose images lie 11.3 Å apart. There, at one mean-value k-point, away from Γ, VASP relaxed 25 defect structures with PBEsol, and then, with r²SCAN, the best at each charge that the defect held. A relaxation stops, often at its first step in the second functional, once it is predicted to gain under 4 meV more in the first or 8 meV in the second, and that gain is counted. One that runs out of steps may have up to 50 meV left. The size correction (after Kumagai and Oba) uses a static permittivity of 5.4 to 6.9 by axis.", "An electron that might trap itself beside it wasn't sought. Only the nearest neighbours are listed, so longer bonds may be left out.", "The remaining notes are on the crystal's structure and ground state.", "r²SCAN puts Cu's and Ag's filled d levels too high, so such a compound's gap is typically 1 to 2 eV too narrow, and can close."], "caution": "Some of these results are doubtful; see the notes after them.", "structure": {"cell": {"a": 6.292, "b": 6.698, "c": 9.392}, "sites": [["Na", "4a", 0, 0, 0], ["Ag", "4e", 0, 0.25, 0.6296], ["Zn", "4c", 0.25, 0.25, 0.25], ["F", "8h", 0, 0.0468, 0.244], ["F", "8i", 0.2338, 0.25, 0.0404]], "relaxed_in": "r²SCAN", "starting_structure": "a calculated one from the Alexandria database"}, "values": {"stable_charges": null, "transition_levels": null, "formation_energy_with_fermi_level_at_valence_band_top_eV": null, "formation_energy_with_fermi_level_in_mid_gap_eV": null}, "ground_state": {"method": "r²SCAN", "program": "our DFT code", "energy_above_hull_meV_per_atom": 48, "magnetic_order": "none"}, "notes_on_the_results": {"notes": ["The band edges are HSE06's, by our DFT code, 3.8 eV apart. Aligned by the mean electrostatic potential, HSE06's valence-band top lies 1.05 eV below r²SCAN's, and its conduction-band bottom 0.55 eV above r²SCAN's, whose gap is 2.18 eV with the supercell's settings. Unless it is said below, a deep level stays put while those edges move, so its depth changes by that edge's shift.", "The defect's levels aren't settled, since at a charge of +2 a run didn't finish or didn't settle, and at a charge of −2 and −3 the whole cell rearranged. Started from the same rearrangement, the perfect supercell gains nothing that matters in PBEsol, so the rearrangement is the defect's own, and reaches too far for this cell.", "The study goes on without counting those runs of the defect, so none of the numbers below is settled. That leaves no calculated state at a charge of −2 and −3, though one there may be stable. It may lie far lower, so any formation energy below may be far too high, and any charge beyond those that were calculated is a guess. As the Fermi level rises through the gap, the defect's charge goes from +2 to +1, then 0, then −1. (+2/+1) lies 0.19 eV above the valence-band top and 3.59 eV below the conduction-band bottom. (+1/0) lies 0.87 eV above the valence-band top and 2.90 eV below the conduction-band bottom. (0/−1) lies 3.51 eV above the valence-band top and 0.26 eV below the conduction-band bottom.", "At a charge of 0, it has 6 F at 2.40 to 2.48 Å, where Na had 6 F at 2.26 to 2.31 Å. At a charge of −1, with one unpaired electron, it has 6 F at 2.60 to 2.92 Å and 4 Ag at 3.00 to 3.10 Å, where Na had 6 F at 2.26 to 2.31 Å, and 6 Ag atoms have moved 0.6 to 0.8 Å towards the defect's site. At a charge of +1, with one unpaired electron and 46% of the atoms' spin on one Ag, it has 6 F at 2.18 to 2.47 Å, where Na had 6 F at 2.26 to 2.31 Å. At a charge of +2, it has 6 F at 2.18 to 2.49 Å, where Na had 6 F at 2.26 to 2.31 Å.", "Formation energy, not settled: 0.14 eV with the Fermi level in mid-gap (−0.92 eV at the valence-band top and −0.12 eV at the conduction-band bottom), under the conditions of growth that favour the defect most, with chemical potentials, counted from the elements at 0 K, of −0.31 eV for Ag and −4.01 eV for Na, in equilibrium with solid AgF from our own calculations, solid NaZnF₃ from the Materials Project and solid Ag₂ZnF₄ from OQMD. Under the conditions that favour it least, it costs 0.09 eV more. Where the energy is below zero, the defect would form until it had moved the Fermi level. These energies put the crystal 48 meV per atom above its competing phases of other formulas, so it is taken as level with them, which narrows the chemical potentials' range or fixes them.", "At a charge of +1 the defect can capture an electron from the conduction-band bottom, which frees 2.90 eV. Its luminescence isn't settled, since its levels aren't, so these numbers are only for information. The atoms then move, by 4.1 amu^½ Å in mass-weighted distance, and give 1.18 eV to phonons, so the emission peaks at 1.72 eV. Of that relaxation, 0.44 eV is the correction for the cell's size, mostly for the ions' polarisation beyond it. The motion and its forces are only those within the cell. By the forces that set off that motion, the phonons' mean energy is 42 meV, and so the Huang–Rhys factor is 28. That makes the band 0.52 eV wide at half its height in the cold, and 0.64 eV at 300 K. The two states' parabolas cross 0.62 eV up, which is the classical barrier to capture without light. Any error in HSE06's gap passes into these energies.", "At a charge of +2, −2, −3 and −4 at least one starting structure didn't settle, or rearranged the whole cell, and is left out. Where Ag has a partly filled d or f shell, its levels are less sure, since r²SCAN misplaces such a shell. That near the valence-band top, and at so high a charge, (+2/+1) may not lie in the gap at all, given the error of the correction for the cell's size. (0/−1) lies inside r²SCAN's own conduction band, and is in the gap only if it really stays put while that edge moves to HSE06's.", "These further numbers aren't settled. States at a charge of −2 and −3 aren't counted, since the whole cell rearranged. If they are counted, then by r²SCAN's own states, at +2, +1, 0, −1, −2 and −3, (0/−2) lies 0.58 eV below the conduction-band bottom, and the uncounted state at a charge of −3 misses being stable by 0.94 eV."], "on_the_method": {"known_error": "This sort of defect wasn't checked systematically, but donors' levels deeper than 0.1 eV were 0.4 eV from measured ones on average, and anion vacancies' 0.6 eV; formation energies were 0.5 eV off for Schottky and Frenkel pairs, nearly all in halides, and a like calculation of neutral oxygen vacancies was 0.8 eV off."}}, "run_times": {"this_property": ["Our DFT code, r²SCAN single point (14 atoms, 48 k-points): 10 s on 4 vCPUs (Intel Xeon).", "Our DFT code, HSE06 single point with band energies (14 atoms, 48 k-points, bands at 1 k-point): 52 s on 16 vCPUs (Intel Xeon).", "Our DFT code, r²SCAN single point with band energies (14 atoms, 5×5×5 k-mesh, bands at 4 k-points): 16 s on 4 vCPUs (Intel Xeon).", "Our DFT code, r²SCAN DFPT Γ-point phonons, permittivity and Born charges with their ground state (14 atoms, 72 k-points, further k-points of its own for the field's response): 79 s on 16 vCPUs (Intel Xeon).", "pydefect, finite-size charge corrections, 27 runs: 1 to 3 s each on 4 vCPUs, summing to 44 s.", "Its runs, timed or not, include those on the perfect crystal, and any on an element, but not those behind its hull of competing phases."]}}